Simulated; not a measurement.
{"formula": "HfGa12", "space_group": "Im-3", "property": "electric field gradients and quadrupole couplings", "method": {"name": "r²SCAN", "program": "dft", "known_error": "In our tests on 74 crystals, 83 quadrupole couplings of various elements lay typically 10% from the measured ones, and within 25% four times in five, though small ones can be far off."}, "notes": ["The gradients are for atoms at rest. Vzz is the tensor's principal value of largest size. A coupling is the size of eQVzz/h, for the isotope's tabulated quadrupole moment Q (Stone, IAEA, INDC(NDS)-0833, 2021).", "Spin–orbit coupling is left out, which can move the gradients at and beside Hf. In our tests it moved some heavy elements' by next to nothing, and Bi's in Bi₂Se₃ by over half."], "values": {"sites": {"Hf": {"Vzz_1e21_V_per_m2": 0.0}, "Ga": {"Vzz_1e21_V_per_m2": -5.2, "asymmetry": 0.48, "Vzz_axis": "along ⟨110⟩ (towards a neighbouring Hf)", "isotope": "69Ga", "quadrupole_coupling_size_MHz": 21.5, "highest_NQR_line_MHz": 11.2}}}, "structure": {"cell": {"a": 7.726}, "sites": [["Hf", "2a", 0, 0, 0], ["Ga", "24g", 0, 0.1915, 0.3155]], "relaxed_in": "r²SCAN", "starting_structure": "a calculated one from the Open Quantum Materials Database"}, "ground_state": {"method": "r²SCAN", "program": "dft", "energy_above_hull_meV_per_atom": 101, "magnetic_order": "none"}, "notes_on_the_results": {"notes": ["By Löwdin's projections, Ga's p orbital along the axis of Vzz holds 0.70 electrons, and the two across it 0.59 each on average. These counts move charge from anions to cations, so they compare only between sites with like neighbours, and to about 0.03 electron. In our tests an imbalance of under 0.2 electron followed the gradient poorly."]}, "run_times": {"this_property": ["r²SCAN single point with electric field gradients (13 atoms, 864 k-points): 12 s on 16 vCPUs (Intel Xeon).", "r²SCAN single point with electric field gradients (13 atoms, 8×8×8 k-mesh): 12 s on 4 vCPUs (AMD EPYC).", "r²SCAN single point (13 atoms, 8×8×8 k-mesh): 19 s on 4 vCPUs (AMD EPYC).", "Together these used 5.3 vCPU-minutes."]}}